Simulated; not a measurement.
{"formula": "PbBrF", "space_group": "P4/nmm", "property": "electric field gradients and quadrupole couplings", "method": {"name": "r²SCAN", "program": "dft", "known_error": "In our tests on 74 crystals, 83 quadrupole couplings of various elements lay typically 10% from the measured ones, and within 25% four times in five, though small ones can be far off."}, "notes": ["The gradients are for atoms at rest. Vzz is the tensor's principal value of largest size. A coupling is the size of eQVzz/h, for the isotope's tabulated quadrupole moment Q (Stone, IAEA, INDC(NDS)-0833, 2021).", "Spin–orbit coupling is left out, which can move the gradients at and beside Pb. In our tests it moved some heavy elements' by next to nothing, and Bi's in Bi₂Se₃ by over half.", "We haven't compared a gradient at Pb with measurement, so the known error doesn't cover it.", "The remaining notes are on the crystal's structure and ground state.", "Without spin–orbit coupling, the gap in r²SCAN of a halide of Tl or Pb is typically about 10% too narrow.", "With spin–orbit coupling a gap in r²SCAN is usually too narrow, so it needn't be nearer the real one than the gap without."], "structure": {"origin_choice": 2, "cell": {"a": 4.177, "c": 7.746}, "sites": [["Pb", "2c", 0.25, 0.25, 0.1886], ["Br", "2c", 0.25, 0.25, 0.6535], ["F", "2a", 0.75, 0.25, 0]], "relaxed_in": "r²SCAN", "starting_structure": "a measured one from the Crystallography Open Database"}, "values": {"sites": {"Pb": {"Vzz_1e21_V_per_m2": 8.87, "asymmetry": 0.0}, "Br": {"Vzz_1e21_V_per_m2": -6.89, "asymmetry": 0.0, "Vzz_axis": "along c", "isotope": "79Br", "quadrupole_coupling_size_MHz": 51.4, "highest_NQR_line_MHz": 25.7}, "F": {"Vzz_1e21_V_per_m2": -0.28, "asymmetry": 0.0}}}, "ground_state": {"method": "r²SCAN", "program": "dft", "energy_above_hull_meV_per_atom": 0, "magnetic_order": "none"}, "notes_on_the_results": {"notes": ["By Löwdin's projections, Br's p orbital along the axis of Vzz holds 1.86 electrons, and the two across it 1.79 each on average. These counts move charge from anions to cations, so they compare only between sites with like neighbours, and to about 0.03 electron. In our tests an imbalance of under 0.2 electron followed the gradient poorly."]}, "run_times": {"this_property": ["r²SCAN single point with electric field gradients (6 atoms, 294 k-points): 6 s on 4 vCPUs (AMD EPYC).", "r²SCAN single point (6 atoms, 294 k-points): 5 s on 4 vCPUs (AMD EPYC).", "Together these used 44 vCPU-seconds."]}}